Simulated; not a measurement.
{"formula": "SnSe", "space_group": "Pnma", "property": "shifts of the vibrations at Γ with pressure", "method": {"name": "harmonic modes at Γ, from force constants by displacements in r²SCAN+rVV10, in cells with 2% less and more volume, with the shape and atoms relaxed", "program": "The DFT code, with our own scripts for the modes and their slopes", "known_error": "In our tests on 14 insulators without moments, half of 62 measured slopes, all under 10 cm⁻¹ per GPa, were met within 0.4, and nine in ten within 1.1."}, "notes": ["A Grüneisen parameter is −d ln ν/d ln V, and a slope is that times the frequency over the bulk modulus, both at zero pressure and 0 K.", "Under 50 cm⁻¹ neither a Grüneisen parameter nor a slope counts as a value, since a small error in the forces can change them much.", "In our tests, two codes' Grüneisen parameters differed by up to 0.15 for lines above 170 cm⁻¹, and mostly by up to 0.4 for those from 90 to 150, and none under 90 was compared. For a line near 90 cm⁻¹ that pressure softens fast, they were −5.9 and −4.4.", "Polar modes are taken at their transverse frequencies.", "The values leave out spin–orbit coupling."], "caution": "The crystal's structure or ground state is in some doubt; see the notes after the results.", "structure": {"cell": {"a": 11.528, "b": 4.121, "c": 4.576}, "sites": [["Sn", "4c", 0.1179, 0.25, 0.1161], ["Se", "4c", 0.3536, 0.25, 0.0145]], "relaxed_in": "r²SCAN+rVV10", "starting_structure": "a calculated one from the Materials Project"}, "values": {"highest_mode_slope_cm-1_per_GPa": 0.5, "highest_mode_gruneisen_parameter": 0.07, "least_gruneisen_parameter_of_modes_from_50_cm-1": -0.8, "modes": [{"frequency_cm-1": 35, "symmetry": "Ag", "allowed_in": "Raman", "gruneisen_parameter": null, "slope_cm-1_per_GPa": null, "kinetic_energy_and_motion": "Sn 69%, Se 31%"}, {"frequency_cm-1": 70, "symmetry": "Ag", "allowed_in": "Raman", "gruneisen_parameter": 0.8, "slope_cm-1_per_GPa": 1.9, "kinetic_energy_and_motion": "Sn 64%, Se 36%"}, {"frequency_cm-1": 76, "symmetry": "B2g", "allowed_in": "Raman", "gruneisen_parameter": -0.2, "slope_cm-1_per_GPa": -0.5, "kinetic_energy_and_motion": "Sn 71%, Se 29%"}, {"frequency_cm-1": 117, "symmetry": "B2u", "allowed_in": "infrared", "gruneisen_parameter": -0.8, "slope_cm-1_per_GPa": -3.4, "kinetic_energy_and_motion": "Se 60%, Sn 40%; stretches Sn–Se"}, {"frequency_cm-1": 125, "symmetry": "B3g", "allowed_in": "Raman", "gruneisen_parameter": -0.2, "slope_cm-1_per_GPa": -0.9, "kinetic_energy_and_motion": "Se 63%, Sn 37%; stretches Sn–Se"}, {"frequency_cm-1": 141, "symmetry": "B1g", "allowed_in": "Raman", "gruneisen_parameter": 0.4, "slope_cm-1_per_GPa": 2.0, "kinetic_energy_and_motion": "Se 82%, Sn 18%; stretches Sn–Se"}, {"frequency_cm-1": 150, "symmetry": "Ag", "allowed_in": "Raman", "gruneisen_parameter": 0.4, "slope_cm-1_per_GPa": 1.9, "kinetic_energy_and_motion": "Sn 51%, Se 49%; stretches Sn–Se"}, {"frequency_cm-1": 151, "symmetry": "Ag", "allowed_in": "Raman", "gruneisen_parameter": 0.2, "slope_cm-1_per_GPa": 1.0, "kinetic_energy_and_motion": "Se 84%, Sn 16%; stretches Sn–Se"}, {"frequency_cm-1": 159, "symmetry": "B2g", "allowed_in": "Raman", "gruneisen_parameter": -0.1, "slope_cm-1_per_GPa": -0.5, "kinetic_energy_and_motion": "Se 72%, Sn 28%; stretches Sn–Se"}, {"frequency_cm-1": 193, "symmetry": "B2g", "allowed_in": "Raman", "gruneisen_parameter": 0.07, "slope_cm-1_per_GPa": 0.5, "kinetic_energy_and_motion": "Se 65%, Sn 35%; stretches Sn–Se"}], "other_modes_as_cm-1_and_gruneisen_parameter": [[52, -0.6], [54, 4.3], [58, 0.3], [61, -0.8], [77, 1.2], [134, 0.1], [136, -0.6], [144, -0.5], [151, 0.5], [158, -0.3]], "bulk_modulus_GPa": 29, "percent_change_of_axes_for_1_percent_of_volume": {"a": 0.33, "b": 0.08, "c": 0.6}}, "measured": ["Measured: bulk modulus 31.1 GPa (alpha-SnSe, GeS type, orthorhombic Pnma, synchrotron powder XRD in DAC).", "Measured: bulk modulus 31 GPa (isothermal).", "Measured: bulk modulus 39.8 GPa (GeS-type orthorhombic (Phase I), powder, 300 K, EOS fit to synchrotron XRD P-V data)."], "ground_state": {"method": "r²SCAN+rVV10", "program": "dft", "energy_above_hull_meV_per_atom": 0, "magnetic_order": "none"}, "notes_on_the_results": {"notes": ["A separate calculation of its harmonic spectrum, by frozen waves, found no imaginary mode at its own wavevectors.", "The remaining notes are on the crystal's structure and ground state.", "At its size, the gap in r²SCAN+rVV10 is typically 20 to 40% too narrow, by our tests, and can be under half the real one."]}, "run_times": {"this_property": ["r²SCAN+rVV10 relaxation in a fixed cell, 6 runs (8 atoms, 192 k-points): from 13 s (1 step) to 37 s (6 steps) on 16 vCPUs, summing to 2.5 min.", "r²SCAN+rVV10 finite-difference Γ-point phonons with their ground state, 4 runs (8 atoms): from 2.5 min to 5.8 min (both of those: 432 k-points) on 16 vCPUs, summing to 17 min.", "Together these used 5.3 vCPU-hours."]}}